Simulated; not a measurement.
{"property": "how strain changes a hop's barrier", "host": "diamond", "formula": "C", "defect": "an interstitial Si", "symbol": "Si_i", "method": "Plane-wave PAW DFT, in a supercell of 256 sites with one k-point away from Γ, Gaussian smearing of 0.01 eV and no symmetry, at 0 K and without vibrations, dispersion or spin–orbit coupling. The starts are the lowest form and the highest saddle of the lowest path for long-range travel that a search with elastic bands had found in r²SCAN, without strain and with an older build. r²SCAN relaxed the atoms to 0.005 eV/Å without strain, and to 0.01 at each strain of the series. The saddle, to twice those forces, came from a minimum-mode search that tested its curvature and order once but not its ends, and was mostly followed by relaxations across that mode and our own Newton steps along it. HSE06 and PBEsol each moved the atoms again, without strain. Each method has its own lattice and elastic constants, and its cutoff's middle is 450 eV in r²SCAN, 390 eV in HSE06 and 390 eV in PBEsol. Each relaxed cell was searched for lower electronic states, with an open shell's net spin held. A strained one starts from the unstrained structure and magnetic order, so another form may come lower under strain. Dipoles come from the stress less the perfect supercell's, averaged over the defect's own symmetry.", "known_error": "This kind missed its check against measurements. The main methods missed five measured migration volumes, all small, by 93% of their mean size on average. Only one was in a host with a gap, germanium, where r²SCAN has the right sign but over twice the size. No saddle's anisotropy was checked. A migration volume can depend on the supercell's size, mostly in oxides and Ge. In r²SCAN a larger supercell changed 13 of 77 migration volumes by over 10% and 0.5 Å³, with a median of 19% among those. Ten of them were among the 32 in oxides, and two among the five in Ge.", "definitions": "Strain and stress are positive in tension. The conventional cell's a lies along x and its b in the plane of x and y, and tensors are listed as xx, yy, zz, yz, xz and xy. The elastic dipole is minus the formation energy's slope in the strain, with the atoms' chemical potentials fixed. The relaxation volume is that energy's slope in the pressure, where 1 Å³ is 6.24 meV/GPa. It's the crystal's change of volume at a fixed number of sites. An atom's listed neighbours are only its nearest, and may leave out bonds that are over about a tenth longer. The barrier is the saddle's energy over the lowest form's, which needn't lie beside it, and leaves out the defect's formation. The migration dipole is the saddle's less the mean over the lowest form's orientations, and a positive migration volume means that pressure raises the barrier. Under biaxial strain the crystal is a film on the named plane with a free face, and under uniaxial stress a bar along the named direction with free sides, both by linear elasticity. Slopes are for the printed orientation under each equivalent plane or direction. The series takes at each sign the one that lowers the energy most, as if the defect could turn, and does so for the form and the saddle separately, so it gives the easiest copy of this hop, which needn't be enough for long-range travel. The barrier's slopes hold only while a strain splits the lowest form's orientations by less than kT.", "notes": ["In its lowest form the added Si has taken a site of C, and the lattice nearby has made room for the C that it ousted.", "By the search, a change of spin on the way could lower the barrier.", "This charge needn't be the stable one at a given Fermi level."], "host_crystal": {"space_group": "Fd-3m", "a_b_c_Å": {"r²SCAN": [3.56, 3.56, 3.56], "HSE06": [3.545, 3.545, 3.545], "PBEsol": [3.554, 3.554, 3.554]}, "volume_per_atom_Å3": {"r²SCAN": 5.64, "HSE06": 5.57, "PBEsol": 5.61}, "bulk_modulus_GPa": {"r²SCAN": 451, "HSE06": 471, "PBEsol": 451}, "elastic_constants_in_r²SCAN_GPa": {"C11": 1113, "C12": 120, "C44": 588}, "band_gap_eV": {"r²SCAN": 4.36, "HSE06": 5.33, "PBEsol": 4.03}, "gap_under_pressure_meV_per_GPa": {"r²SCAN": 5.1, "HSE06": 5.3, "PBEsol": 5.0}}, "lowest_form": {"charge": 0, "net_spin_μB": 2, "structure_in_r²SCAN": {"point_group_within_0.04_Å": "m", "in_words": "One Si has 4 C at 1.74 to 1.77 Å, and lies on a site of C, which in the perfect crystal has 4 neighbours at a mean 1.54 Å. One C has 3 C at 1.31 to 1.40 Å, and lies 0.67 Å from a site of C, which in the perfect crystal has 4 neighbours at a mean 1.54 Å. One C has 3 C at 1.31 to 1.42 Å, and lies 0.63 Å from a site of C, which in the perfect crystal has 4 neighbours at a mean 1.54 Å. The host's other largest moves are C by 0.38 Å. The largest moments, in μB, are 0.53 on C, 0.48 on C and 0.12 on C.", "nearest_atoms_Å": ["Si -1.12 0.02 -1.12", "C 0.64 -0.65 0.64", "C 0.47 0.63 0.47", "C 1.56 -1.10 1.56", "C -0.25 -1.25 -0.25", "C 1.50 1.13 -0.38", "C -0.38 1.13 1.50", "C -0.19 1.03 -2.18", "C -2.18 1.03 -0.19", "C -2.16 -0.96 -2.16"]}, "Bader_charges_and_volumes_in_r²SCAN": "Si +3.02 e and 3.1 Å³; C -0.06 e and 5.4 Å³; C -0.19 e and 5.6 Å³", "elastic_dipole_eV": {"r²SCAN": [39.5, 86.2, 39.5, -4.8, -2.2, -4.8], "HSE06": [40.6, 86.6, 40.6, -5.0, -2.2, -5.0], "PBEsol": [39.0, 82.5, 39.0, -5.6, -2.5, -5.6]}, "relaxation_volume_Å3": {"r²SCAN": 19.6, "HSE06": 19.0, "PBEsol": 19.0}}, "saddle": {"charge": 0, "net_spin_μB": 2, "structure_in_r²SCAN": {"point_group_within_0.04_Å": "1", "in_words": "One Si lies between the sites, with 7 C at 1.75 to 1.87 Å and 1 C at 2.07 Å. One C has 3 C at 1.40 to 1.45 Å and 1 Si at 1.76 Å, and lies 0.51 Å from a site of C, which in the perfect crystal has 4 neighbours at a mean 1.54 Å. The host's other largest moves are C by 0.43 Å, C by 0.36 Å, C by 0.35 Å and C by 0.33 Å. The largest moments, in μB, are 0.35 on C, 0.32 on C, 0.19 on C and 0.17 on C.", "nearest_atoms_Å": ["C 0.50 -0.27 -0.68", "Si -0.50 0.27 0.68", "C 1.14 -1.34 -1.31", "C -0.51 0.45 -1.39", "C 1.28 0.43 0.33", "C -0.98 -1.41 0.73", "C 0.09 1.70 1.68", "C -0.64 0.70 2.48", "C -1.97 -0.61 1.45", "C -1.67 1.45 -0.16"]}, "Bader_charges_and_volumes_in_r²SCAN": "Si +3.18 e and 2.5 Å³; C -0.47 e and 5.9 Å³", "elastic_dipole_eV": {"r²SCAN": [54.6, 49.5, 47.4, 13.9, -27.1, 12.4], "HSE06": [56.4, 51.2, 48.0, 15.6, -29.4, 10.9], "PBEsol": [53.6, 48.3, 46.5, 13.5, -26.8, 11.2]}, "relaxation_volume_Å3": {"r²SCAN": 17.9, "HSE06": 17.7, "PBEsol": 17.6}}, "hop": {"largest_moves_between_its_ends": "Si by (0.2, -0.2, 0.7) Å", "barrier_eV": {"r²SCAN": 6.62, "HSE06": 6.87, "PBEsol": 5.97}, "migration_dipole_eV": {"r²SCAN": [-0.5, -5.6, -7.7, 13.9, -27.1, 12.4], "HSE06": [0.5, -4.7, -7.9, 15.6, -29.4, 10.9], "PBEsol": [0.1, -5.2, -7.0, 13.5, -26.8, 11.2]}, "migration_volume_Å3": {"r²SCAN": -1.6, "HSE06": -1.4, "PBEsol": -1.4}, "slopes_of_the_barrier": {"meV_per_%_of_biaxial_strain": {"(0 0 1)": {"r²SCAN": 44, "HSE06": 23, "PBEsol": 32}, "(0 1 0)": {"r²SCAN": 70, "HSE06": 62, "PBEsol": 55}, "(1 0 0)": {"r²SCAN": 132, "HSE06": 127, "PBEsol": 122}}, "meV_per_%_of_strain_under_uniaxial_stress": {"[1 1 0]": {"r²SCAN": -104, "HSE06": -98, "PBEsol": -97}, "[1 -1 0]": {"r²SCAN": 147, "HSE06": 121, "PBEsol": 129}, "[1 0 -1]": {"r²SCAN": -240, "HSE06": -266, "PBEsol": -244}, "[0 1 1]": {"r²SCAN": -76, "HSE06": -94, "PBEsol": -76}, "[1 0 1]": {"r²SCAN": 310, "HSE06": 327, "PBEsol": 299}, "[0 1 -1]": {"r²SCAN": 206, "HSE06": 220, "PBEsol": 197}}}, "classical_rates_with_an_assumed_prefactor_of_1e13_per_s": {"at_400_°C": {"log10_of_hops_per_s": {"r²SCAN": -36.5, "HSE06": -38.4, "PBEsol": -31.7}, "factor_at_1_GPa_of_pressure": {"r²SCAN": 1.2, "HSE06": 1.2, "PBEsol": 1.2}, "range_of_the_methods_in_decades": 6.7}, "at_1000_°C": {"log10_of_hops_per_s": {"r²SCAN": -13.2, "HSE06": -14.2, "PBEsol": -10.7}, "factor_at_1_GPa_of_pressure": {"r²SCAN": 1.1, "HSE06": 1.1, "PBEsol": 1.1}, "range_of_the_methods_in_decades": 3.5}}}, "agreement_of_the_methods": "Each of the defect's volumes and slopes has 3 methods. Of the 12 that aren't close to zero, they agree on every sign, and their range is a median 10% of the largest size.", "series_in_r²SCAN": {"hydrostatic_pressure": {"volume_change_%": [-1.5, 0.0, 1.5], "pressure_GPa": [6.97, 0.0, -6.56], "lowest_form": {"change_in_formation_energy_meV": [836, 0, -816], "mean_distance_from_Si_to_its_4_nearest_C_Å": [1.746, 1.753, 1.761]}, "saddle": {"change_in_formation_energy_meV": [766, 0, -748], "mean_distance_from_Si_to_its_7_nearest_C_Å": [1.817, 1.826, 1.834]}, "barrier_eV": [6.545, 6.615, 6.683]}, "biaxial_strain_on_(0 0 1)_unless_another_is_named": {"strain_%": [-2.0, -1.0, 0.0, 1.0, 2.0], "stress_GPa": [-26.07, -12.54, 0.0, 11.62, 22.38], "volume_change_per_unit_strain": 1.78, "lowest_form": {"plane": ["(0 1 0)", "(0 1 0)", null, "(0 0 1)", "(0 0 1)"], "change_in_formation_energy_meV": [1235, 611, 0, -1159, -2290], "mean_distance_from_Si_to_its_4_nearest_C_Å": [1.736, 1.745, 1.753, 1.763, 1.772]}, "saddle": {"plane": ["(1 0 0)", "(1 0 0)", null, "(0 0 1)", "(0 0 1)"], "change_in_formation_energy_meV": [1692, 849, 0, -937, -1872], "mean_distance_from_Si_to_its_7_nearest_C_Å": [1.806, 1.816, 1.826, 1.837, 1.85]}, "barrier_eV": [7.071, 6.853, 6.615, 6.836, 7.034]}, "uniaxial_stress_along_[1 1 0]_unless_another_is_named": {"strain_%": [-1.0, 0.0, 1.0], "stress_GPa": [-12.3, 0.0, 11.54], "volume_change_per_unit_strain": 0.88, "lowest_form": {"direction": ["[1 0 1]", null, "[1 -1 0]"], "change_in_formation_energy_meV": [277, 0, -626], "mean_distance_from_Si_to_its_4_nearest_C_Å": [1.749, 1.753, 1.759]}, "saddle": {"direction": ["[1 0 1]", null, "[1 0 -1]"], "change_in_formation_energy_meV": [174, 0, -724], "mean_distance_from_Si_to_its_7_nearest_C_Å": [1.821, 1.826, 1.832]}, "barrier_eV": [6.512, 6.615, 6.517]}}, "run_times": ["r²SCAN relaxation and search for lower states of the perfect supercell, in the DFT code (256 atoms): 114 s on 8 vCPUs (AMD EPYC).", "r²SCAN relaxation and search for lower states, in the DFT code (257 atoms): 557 s on 8 vCPUs (Intel Xeon).", "r²SCAN relaxations and searches for lower states under strain of the perfect supercell, in the DFT code, 7 runs (256 atoms): 131 to 241 s each on 8 vCPUs (AMD EPYC).", "r²SCAN relaxations and searches for lower states under strain, in the DFT code (257 atoms): 1,607 s on 8 vCPUs (Intel Xeon).", "r²SCAN saddle search and search for lower states, in the DFT code (257 atoms): 1,811 s on 8 vCPUs (Intel Xeon).", "r²SCAN saddle searches and searches for lower states under strain, in the DFT code (257 atoms): 4,776 s on 8 vCPUs (Intel Xeon).", "HSE06 relaxation and search for lower states of the perfect supercell, in the DFT code (256 atoms): 571 s on 8 vCPUs (AMD EPYC).", "HSE06 relaxation and search for lower states, in the DFT code (257 atoms): 25 s on one H100.", "HSE06 saddle search and search for lower states, in the DFT code (257 atoms): 81 s on one H100.", "PBEsol relaxation and search for lower states of the perfect supercell, in the DFT code (256 atoms): 39 s on 8 vCPUs (AMD EPYC).", "PBEsol relaxation and search for lower states, in the DFT code (257 atoms): 172 s on 8 vCPUs (Intel Xeon).", "PBEsol saddle search and search for lower states, in the DFT code (257 atoms): 341 s on 8 vCPUs (Intel Xeon)."]}